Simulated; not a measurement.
{"series": "Films of Ti2InC (space group P6_3/mmc) with diffuse faces", "what_changes": "the face and the current's direction", "about": "These values are gathered from the members' own records, and the series may have further members that aren't given here. A pair of members is compared in the methods that have both. The methods disagree on it if two put it in opposite orders, each by more than any stated margin, and it's otherwise too close to tell if one is within that margin. Signs are counted likewise. A percentage is null where the mean size is within the margin. Agreement between methods doesn't show that they're right.", "quantities": [{"quantity": "the resistivity at 10 nm and 295 K, in µΩ cm", "methods_and_checks": ["Plane-wave PAW DFT, on perfect crystals, each at its functional's own 0 K lattice. Each film or square line is a flawless single crystal at 295 K, with the bulk's bands, and with walls that are assumed to scatter every electron diffusely. Grain boundaries, liners, surface states and confinement are left out, so the narrowest widths only show that model's limit. It's solved in the relaxation-time approximation, in which each state takes the transport time of the nearest patch of the Fermi surface in the bulk's full Boltzmann solution for scattering by phonons. A mean is over 192 evenly spread orientations, as for long grains in series. This model passed its lab check on elemental metals' films. With diffuse faces the main method differed from 16 measured rises in resistivity of thin single-crystal films, of 6 elemental metals and nearly all from one laboratory, by 39% on average (12 too low), where our limit for passing is 50%, and gave about half of the one magnet's. It differed from 12 less certain values by a factor of 1.5 on average. An earlier study of this model missed a stricter limit on more films. Lines are unchecked. No compound has a firm check. The indices count a conventional cell whose a, b and c are 3.13, 3.13 and 14.14 Å."], "members": [{"member": "(0001), with the current along [11-20]", "r²SCAN": 11.2, "PBEsol": 11.1, "RPBE": 12.4, "r²SCAN with spin–orbit coupling": 11.2}, {"member": "(0001), with the current at right angles to [11-20]", "r²SCAN": 11.2, "PBEsol": 11.1, "RPBE": 12.4, "r²SCAN with spin–orbit coupling": 11.2}, {"member": "(10-10), with the current along [-12-10]", "r²SCAN": 18.9, "PBEsol": 18.5, "RPBE": 20.1, "r²SCAN with spin–orbit coupling": 18.9}, {"member": "(10-10), with the current at right angles to [-12-10]", "r²SCAN": 72.3, "PBEsol": 72.3, "RPBE": 84.1, "r²SCAN with spin–orbit coupling": 74.0}, {"member": "(11-20), with the current along [1-100]", "r²SCAN": 13.3, "PBEsol": 12.9, "RPBE": 14.2, "r²SCAN with spin–orbit coupling": 13.3}, {"member": "(11-20), with the current at right angles to [1-100]", "r²SCAN": 69.7, "PBEsol": 68.7, "RPBE": 79.8, "r²SCAN with spin–orbit coupling": 71.3}, {"member": "(10-11), with the current along [-12-10]", "r²SCAN": 18.7, "PBEsol": 18.3, "RPBE": 19.9, "r²SCAN with spin–orbit coupling": 18.8}, {"member": "(10-11), with the current at right angles to [-12-10]", "r²SCAN": 78.1, "PBEsol": 76.1, "RPBE": 87.5, "r²SCAN with spin–orbit coupling": 79.8}], "agreement": {"margin": 0.4, "all methods": {"on_each_member's_sign": {"agree": 8, "disagree": 0}, "on_each_pair's_order": {"agree": 26, "disagree": 0, "too_close_to_tell": 2}}, "PBEsol against r²SCAN": {"on_each_member's_sign": {"agree": 8, "disagree": 0}, "on_each_pair's_order": {"agree": 26, "disagree": 0, "too_close_to_tell": 2}, "mean_difference": -0.55, "mean_absolute_difference_as_percent_of_the_mean_size": 1.5, "mean_absolute_difference_in_changes_between_members_as_percent_of_their_mean_size": 2.1}, "RPBE against r²SCAN": {"on_each_member's_sign": {"agree": 8, "disagree": 0}, "on_each_pair's_order": {"agree": 26, "disagree": 0, "too_close_to_tell": 2}, "mean_difference": 4.62, "mean_absolute_difference_as_percent_of_the_mean_size": 12.6, "mean_absolute_difference_in_changes_between_members_as_percent_of_their_mean_size": 15.4}, "r²SCAN with spin–orbit coupling against r²SCAN": {"on_each_member's_sign": {"agree": 8, "disagree": 0}, "on_each_pair's_order": {"agree": 26, "disagree": 0, "too_close_to_tell": 2}, "mean_difference": 0.638, "mean_absolute_difference_as_percent_of_the_mean_size": 1.7, "mean_absolute_difference_in_changes_between_members_as_percent_of_their_mean_size": 2.7}}}]}